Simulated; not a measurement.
{"formula": "Mg7Ag2In", "space_group": "P3m1", "property": "optical response and colour of a metal", "method": {"name": "r²SCAN", "program": "dft", "known_error": "In our tests on 21 metals, its reflectance near 633 nm missed the measured one by 4 percentage points in the median, but by 19 to 28 in copper, TiN and AuAl₂, and in an earlier test by 38 in VN."}, "notes": ["The spectrum is that of independent particles, without local fields or spin–orbit coupling. The free electrons' damping isn't calculated, but taken as 0.1 eV. The transitions between bands are smeared by 0.1 eV, and their lifetimes, which would smooth peaks and dips, are left out.", "A reflectance is a flat surface's at normal incidence, and the colour is that of its mirror reflection in daylight. They and ε are means over polarisations. The film is free-standing and has that mean ε, and the sunlight is AM1.5G. The sphere is far smaller than the wavelength, and a value for a range is a mean over photon energy.", "r²SCAN puts the filled d bands of Ag too high, so any transitions from them begin too low, in a true metal by some tenths of an eV.", "The lowest plasmon is taken as the first energy at which ε₁ rises through zero with an ε₂ under 2, or under 5 if that zero is sharp. The strongest peak of energy loss can lie far higher. Over 8 eV ε₁ often grazes zero, so the plasmon can be many eV wide, and another zero could have counted. Its energy hasn't been tested against measurement."], "structure": {"cell": {"a": 4.736, "c": 11.53}, "sites": [["Mg", "1a", 0, 0, 0], ["Mg", "1a", 0, 0, 0.2558], ["Mg", "1a", 0, 0, 0.5318], ["Mg", "1b", "1/3", "2/3", 0.3567], ["Mg", "1b", "1/3", "2/3", 0.8515], ["Mg", "1c", "2/3", "1/3", 0.1398], ["Mg", "1c", "2/3", "1/3", 0.6951], ["Ag", "1a", 0, 0, 0.7665], ["Ag", "1b", "1/3", "2/3", 0.1061], ["In", "1c", "2/3", "1/3", 0.426]], "relaxed_in": "r²SCAN", "starting_structure": "a calculated one from the Alexandria database"}, "values": {"unscreened_plasma_energy_of_free_electrons_eV": 5.91, "least_unscreened_plasma_energy_over_polarisations_eV": 5.38, "polarisation_of_plasmon_and_onset": "across c", "lowest_plasmon_eV": 10.04, "interband_onset_eV": null, "reflectance_percent": {"450 nm": 78, "550 nm": 75, "633 nm": 71, "650 nm": 69}, "permittivity_at_633_nm": {"ε1": -15, "ε2": 32}, "interband_ε2": {"0.5 eV": 98, "0.75 eV": 45, "1 eV": 21, "1.25 eV": 13, "1.5 eV": 12, "2 eV": 29, "3 eV": 6.5, "5 eV": 1.5}, "plasmonic_quality_−ε1/ε2_at_633_nm": 0.48, "colour_CIELAB": {"L*": 89, "a*": -2, "b*": -3, "C*": 4}, "sunlight_absorbed_by_an_opaque_piece_percent": 25, "daylight_through_a_10_nm_film_percent": 15, "width_of_hyperbolic_range_eV": 0.0, "absorption_of_a_small_sphere_in_water_um2_per_um3": {"400 to 700 nm": 10, "700 to 1350 nm": 5.3}, "mean_interband_ε2_from_800_to_2500_nm": 31}, "ground_state": {"method": "r²SCAN", "program": "dft", "energy_above_hull_meV_per_atom": 79, "magnetic_order": "none"}, "notes_on_the_results": {"notes": ["The free electrons' plasma energy is 5.91 eV (6.2 across c and 5.4 along c). The plasmon is given for light polarised across c, where the crystal conducts best. That polarisation's ε₁ first rises through zero at 1.62 eV, but with an ε₂ of 13 that is too damped to count as a plasmon. The lowest zero that is sharp, or has little loss, is the plasmon at 10.04 eV.", "Up to 8 eV, the mean ε₂ of the transitions between bands has a local peak of 36 at 1.9 eV. For light polarised across c, the ε₂ of the transitions between bands is already over 1 at 0.3 eV, the lowest energy that is looked at, so no onset is given. A clear window, in which it stays under 1 just above the plasmon, is looked for only where the plasmon lies under 5 eV.", "At 633 nm, depending on the polarisation, it reflects 70% across c and 72% along c, a contrast of 2 points.", "Between 0.5 and 5 eV, a small sphere of it in water absorbs with its most prominent peak at 1.57 eV, where its cross-section for each volume is 13 μm² per μm³ and ε is −4.1 + 12i for the polarisation that absorbs most. By 5 eV that cross-section has risen further, to 358. The sphere's plasmon needs ε₁ near −3.5 and a small ε₂.", "From 1.63 eV to 1.84 eV, ε₁ is negative for one polarisation and positive for another. But to count as hyperbolic it has to be larger in size than ε₂ in both, and no such range is 0.05 eV wide. Within that stretch it comes nearest at 1.79 eV, where ε is 6.5 + 32i across c and −6.8 + 33i along c."]}, "run_times": {"this_property": ["r²SCAN single point with independent-particle optics (10 atoms, 243 k-points, 127 bands, k·p interpolation between the k-points): 98 s on 4 vCPUs (Intel Xeon)."]}}